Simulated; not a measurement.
{"material": "amorphous Hf₆₄Zr₂₇Si₉ oxide", "family": "optical oxide films and glasses", "design": {"base": "Hf", "second": "Zr", "second_percent": 27, "third": "Si", "third_percent": 9, "fourth": null, "fourth_percent": 0}, "nominal_atomic_percent": {"Hf": 21.33, "O": 66.67, "Si": 3.0, "Zr": 9.0}, "method": "One cell of this glass, which learned potentials quenched from the melt and DFT then relaxed. One cell's values scatter about the glass's. Springs kept the hot anions from pairing. So fast a quench leaves more disorder than a real glass has, and the composition may really crystallise or unmix. VASP then calculated the cells in r²SCAN+rVV10 at one k-point, without spin. A cell counts as relaxed if no force is over 0.15 eV/Å. A learned potential proposes how the ions follow a strain or a field, and directions in which it slides are pinned. That can leave one cell's modulus a fifth too high. The moduli are Voigt's averages, an upper bound. Neighbours are counted within 1.32 times the cation's usual distance to its three nearest anions, and their means are over the cations. The mean bond length averages each kind of bond's median. The formation energy is from the elements' crystals and molecules, whose runs had their own cutoff and k-meshes, with no correction. The electrons' responses are plain r²SCAN's. The spectrum is of independent electrons on a finer mesh, with the empty bands raised by HSE06's shift. Tauc's line is fitted where α is 30,000 to 200,000 per cm, and no gap is given where it ends well below the cells' lowest transitions. The index is at 633 nm, from ε∞ in a finite field, with that spectrum's dispersion.", "check_against_measurements": {"summary": "Against measurements on dense films and bulk glasses of oxides and oxynitrides, this method's mean error, and its root-mean-square error in a change, were: density 1% low and 5% (45 cases); Young's modulus 18% low and 21% (29 cases); index 1% high and 3% (34 cases); dielectric constant κ 3% low and 37% (76 cases); Tauc gap 13% low and 23% (31 cases, and 1 with no value). Over amorphous materials of all sorts, they were 1% high and 2% for 50 bond lengths, and 1% high and 13% for 53 coordination numbers. No formation energy or thermal conductivity was compared.", "properties": {"density": {"bar": "met", "least_change_taken_as_resolved": "12%"}, "Young's modulus": {"bar": "missed, with an error in a change of 21% (23% among films), against a bar of 11% and 64% for predicting no change", "least_change_taken_as_resolved": "26%"}, "refractive index": {"bar": "missed, with an error in a change of 4.1% among films, against a bar of 3.5% and 19% for predicting no change", "least_change_taken_as_resolved": "7%"}, "dielectric constant κ": {"bar": "missed, with an error in a change of 37% (45% among films), against a bar of 15% and 90% for predicting no change", "least_change_taken_as_resolved": "57%"}, "Tauc gap": {"bar": "missed, with an error in a change of 23%, against a bar of 9% and 39% for predicting no change", "least_change_taken_as_resolved": "26%"}, "mean bond length": {"bar": "missed, with an error in a change of 2.7% among films, against a bar of 2% and 22% for predicting no change", "least_change_taken_as_resolved": "4%"}, "mean coordination number": {"bar": "missed, with an error in a change of 13% (15% among films), against a bar of 10% and 69% for predicting no change", "least_change_taken_as_resolved": "17%"}}}, "atoms_in_the_cell": {"Hf": 22, "O": 68, "Si": 3, "Zr": 9}, "density_g_per_cm3": 7.978, "youngs_modulus_gpa": 146.157, "mean_coordination": 6.382, "mean_bond_length_angstrom": 2.087, "formation_energy_ev_per_atom": -3.654, "bulk_modulus_gpa": 137.35, "shear_modulus_gpa": 55.252, "failures": [], "structure_from_the_learned_potential": {"cubic_cell_side_angstrom": 10.734, "positions_angstrom": {"Hf": [[4.3, 0.414, 1.504], [4.589, 8.143, 2.107], [9.911, 6.653, 10.104], [10.145, 4.335, 1.406], [1.72, 2.179, 6.497], [10.0, 8.05, 2.411], [6.862, 9.684, 7.392], [2.111, 6.014, 0.717], [0.209, 4.606, 4.608], [7.023, 2.481, 7.212], [9.555, 1.058, 8.799], [1.939, 10.667, 3.877], [7.093, 5.819, 1.138], [3.351, 5.278, 6.328], [4.484, 4.772, 9.41], [7.225, 2.452, 10.649], [4.413, 1.495, 9.073], [9.638, 4.087, 7.57], [4.736, 2.251, 4.914], [6.989, 6.194, 7.838], [1.552, 2.634, 10.138], [7.683, 3.136, 3.196]], "O": [[0.41, 2.434, 8.353], [9.598, 9.699, 1.352], [4.303, 6.314, 4.992], [4.951, 10.27, 8.475], [9.464, 5.351, 5.854], [5.576, 8.34, 3.96], [1.264, 7.217, 9.912], [3.383, 3.358, 6.124], [0.53, 4.615, 10.371], [5.666, 1.165, 0.101], [9.129, 5.84, 8.443], [8.555, 2.893, 9.089], [6.268, 9.89, 1.918], [6.543, 3.74, 1.37], [2.737, 1.301, 2.533], [7.463, 0.717, 8.169], [5.844, 3.068, 9.174], [6.737, 2.804, 5.039], [3.211, 0.881, 5.271], [5.524, 10.052, 5.872], [0.673, 0.691, 5.617], [1.742, 5.927, 5.23], [0.703, 2.641, 1.329], [2.45, 5.945, 7.979], [0.665, 3.968, 6.527], [1.505, 2.986, 4.399], [8.313, 8.362, 3.534], [5.179, 1.773, 6.977], [7.98, 10.467, 5.554], [6.831, 6.45, 5.468], [0.22, 0.929, 10.314], [3.793, 6.516, 10.197], [8.842, 2.69, 1.387], [7.535, 4.377, 7.194], [9.082, 2.18, 6.665], [2.509, 9.162, 5.444], [5.74, 7.844, 7.717], [5.914, 6.182, 2.847], [3.529, 9.731, 2.848], [6.393, 5.703, 9.751], [10.069, 8.544, 5.792], [0.725, 7.85, 7.443], [8.121, 1.004, 3.247], [2.729, 0.89, 7.835], [9.515, 3.054, 4.11], [8.478, 5.002, 2.716], [3.109, 1.331, 10.664], [2.992, 4.17, 0.671], [4.116, 9.398, 0.403], [8.256, 7.997, 7.149], [8.363, 0.642, 10.652], [8.738, 5.086, 0.161], [6.925, 9.121, 9.481], [10.371, 6.683, 3.959], [3.186, 3.265, 8.922], [3.092, 8.534, 8.296], [5.375, 0.999, 3.404], [0.072, 0.602, 3.223], [3.042, 6.95, 2.131], [0.891, 8.875, 3.374], [9.879, 10.255, 7.614], [5.025, 5.271, 7.577], [0.099, 6.592, 1.264], [9.656, 8.376, 9.195], [8.51, 7.467, 0.843], [5.975, 7.622, 0.66], [4.222, 3.57, 3.543], [1.048, 4.82, 2.625]], "Si": [[1.948, 7.401, 8.455], [5.685, 6.747, 4.357], [9.891, 8.636, 7.563]], "Zr": [[8.719, 7.139, 5.132], [10.016, 0.973, 1.404], [2.492, 3.306, 2.639], [6.648, 10.213, 3.984], [7.644, 9.357, 0.533], [9.511, 1.039, 4.913], [3.675, 10.155, 6.795], [1.111, 7.804, 5.121], [4.916, 8.317, 9.587]]}}, "structure_relaxed_by_dft": {"cubic_cell_side_angstrom": 10.721, "positions_angstrom": {"Hf": [[4.301, 0.413, 1.5], [4.573, 8.13, 2.104], [9.891, 6.65, 10.096], [10.123, 4.324, 1.406], [1.726, 2.179, 6.5], [9.994, 8.031, 2.406], [6.863, 9.688, 7.386], [2.105, 5.999, 0.714], [0.208, 4.597, 4.605], [7.017, 2.483, 7.186], [9.548, 1.057, 8.793], [1.94, 10.659, 3.874], [7.08, 5.821, 1.127], [3.342, 5.266, 6.32], [4.478, 4.759, 9.401], [7.22, 2.458, 10.62], [4.413, 1.488, 9.056], [9.633, 4.086, 7.569], [4.726, 2.236, 4.916], [6.977, 6.19, 7.819], [1.553, 2.621, 10.133], [7.665, 3.13, 3.185]], "O": [[0.413, 2.427, 8.343], [9.592, 9.683, 1.343], [4.287, 6.324, 4.993], [4.958, 10.261, 8.462], [9.451, 5.339, 5.847], [5.579, 8.321, 3.947], [1.252, 7.209, 9.905], [3.387, 3.346, 6.126], [0.532, 4.602, 10.358], [5.662, 1.174, 0.102], [9.12, 5.846, 8.426], [8.559, 2.892, 9.08], [6.253, 9.882, 1.911], [6.533, 3.741, 1.356], [2.738, 1.299, 2.534], [7.447, 0.739, 8.172], [5.841, 3.071, 9.152], [6.73, 2.792, 5.034], [3.203, 0.879, 5.274], [5.518, 10.042, 5.858], [0.674, 0.69, 5.625], [1.742, 5.909, 5.213], [0.697, 2.634, 1.338], [2.448, 5.94, 7.969], [0.677, 3.969, 6.524], [1.502, 2.972, 4.4], [8.303, 8.356, 3.532], [5.17, 1.762, 6.972], [7.97, 10.466, 5.553], [6.819, 6.429, 5.472], [0.221, 0.927, 10.305], [3.782, 6.506, 10.193], [8.818, 2.686, 1.38], [7.531, 4.374, 7.194], [9.076, 2.188, 6.656], [2.507, 9.154, 5.434], [5.727, 7.848, 7.695], [5.911, 6.148, 2.851], [3.522, 9.716, 2.841], [6.377, 5.713, 9.735], [10.06, 8.538, 5.772], [0.719, 7.837, 7.434], [8.115, 1.006, 3.237], [2.731, 0.883, 7.836], [9.5, 3.058, 4.093], [8.473, 5.002, 2.706], [3.105, 1.322, 10.653], [2.99, 4.155, 0.662], [4.122, 9.384, 0.402], [8.241, 7.984, 7.126], [8.356, 0.645, 10.635], [8.721, 5.075, 0.15], [6.921, 9.109, 9.462], [10.361, 6.672, 3.947], [3.18, 3.257, 8.906], [3.089, 8.526, 8.3], [5.368, 1.002, 3.393], [0.074, 0.602, 3.224], [3.024, 6.941, 2.137], [0.885, 8.87, 3.364], [9.835, 10.245, 7.595], [5.016, 5.264, 7.566], [0.102, 6.574, 1.262], [9.628, 8.372, 9.182], [8.5, 7.452, 0.847], [5.975, 7.614, 0.669], [4.211, 3.578, 3.561], [1.038, 4.808, 2.625]], "Si": [[1.941, 7.397, 8.451], [5.677, 6.73, 4.356], [9.876, 8.622, 7.544]], "Zr": [[8.707, 7.125, 5.122], [9.998, 0.97, 1.411], [2.488, 3.302, 2.642], [6.644, 10.197, 3.978], [7.636, 9.352, 0.528], [9.507, 1.04, 4.914], [3.671, 10.132, 6.788], [1.12, 7.789, 5.102], [4.911, 8.298, 9.573]]}}, "run_times": ["melt and quench on the learned potential PET-MAD-S 1.6 (with VASP's single points, to correct its pressure), 6 runs (99 to 102 atoms): 3,005 to 9,600 s each on 4 vCPUs (AMD EPYC, Intel Xeon).", "r²SCAN+rVV10 relaxation in VASP, 6 runs (99 to 102 atoms): 366 to 2,588 s each on 16 vCPUs (AMD EPYC, Intel Xeon).", "r²SCAN response to a field in VASP, 4 runs (99 to 102 atoms): 2,023 to 4,869 s each on 16 vCPUs (AMD EPYC).", "r²SCAN+rVV10 force constants in VASP, 4 runs (99 to 102 atoms): 608 to 1,123 s each on 16 vCPUs (AMD EPYC).", "r²SCAN+rVV10 elastic constants in VASP, 6 runs (99 to 102 atoms): 1,065 to 5,858 s each on 16 vCPUs (AMD EPYC).", "HSE06 levels in VASP, 4 runs (99 to 102 atoms): 205 to 376 s each on 16 vCPUs (AMD EPYC).", "r²SCAN optical spectrum in VASP, 4 runs (99 to 102 atoms): 604 to 1,173 s each on 16 vCPUs (AMD EPYC)."]}